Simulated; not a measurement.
{"series": "The ions of HfHX3, in the gas", "what_changes": "the ligand X", "about": "These values are gathered from the members' own records, and the series may have further members that aren't given here. A pair of members is compared in the methods that have both. The methods disagree on it if two put it in opposite orders, each by more than any stated margin, and it's otherwise too close to tell if one is within that margin. Signs are counted likewise. A percentage is null where the mean size is within the margin. Agreement between methods doesn't show that they're right.", "quantities": [{"quantity": "the vertical ionisation energy, in eV", "methods_and_checks": ["Single points in PySCF, in a triple-zeta basis with diffuse functions (quadruple zeta for CCSD(T)), on ωB97X-D3(BJ) structures, with a shared spin–orbit shift and, unless the value is vertical, zero-point energy. A member may never have been made. The check that follows covers only the members that are marked as within it. On 24 measured vertical ionisation energies of transition metals' compounds (d⁰ and d¹⁰ halides and oxides, metallocenes and two carbonyls), ωB97M-V is off by a mean of 0.22 eV (2.3%), which passes the limit of 5% that was set beforehand, as do its trends."], "members": [{"member": "HfH(iPr)3 (X = iPr, isopropyl)", "ωB97M-V": 8.37, "PBE0-D3(BJ)": 8.01, "r²SCAN-D4": 7.73, "B2GP-PLYP-D3(BJ)": 8.29}, {"member": "HfH(vinyl)3 (X = vinyl, vinyl)", "note": "HfH(vinyl)3 has 3 further Hf–C contacts at a bonding distance (2.61 Å) and 3 further Hf–H contacts at a bonding distance (2.36, 2.37 Å).", "ωB97M-V": 9.66, "PBE0-D3(BJ)": 9.29, "r²SCAN-D4": 9.02, "B2GP-PLYP-D3(BJ)": 9.49, "CCSD(T)": 9.64}, {"member": "HfHF3 (X = F)", "ωB97M-V": 12.16, "PBE0-D3(BJ)": 11.89, "r²SCAN-D4": 11.8, "B2GP-PLYP-D3(BJ)": 11.92, "CCSD(T)": 11.99}, {"member": "HfHCl3 (X = Cl)", "ωB97M-V": 11.76, "PBE0-D3(BJ)": 11.42, "r²SCAN-D4": 11.23, "B2GP-PLYP-D3(BJ)": 11.49, "CCSD(T)": 11.58}, {"member": "HfH(NMe2)3 (X = NMe2, dimethylamido)", "ωB97M-V": 8.1, "PBE0-D3(BJ)": 7.62, "r²SCAN-D4": 7.29, "B2GP-PLYP-D3(BJ)": 8.07}], "agreement": {"margin": 0.05, "all methods": {"on_each_member's_sign": {"agree": 5, "disagree": 0}, "on_each_pair's_order": {"agree": 10, "disagree": 0}}, "PBE0-D3(BJ) against ωB97M-V": {"on_each_member's_sign": {"agree": 5, "disagree": 0}, "on_each_pair's_order": {"agree": 10, "disagree": 0}, "mean_difference": -0.364, "mean_absolute_difference_as_percent_of_the_mean_size": 3.6, "mean_absolute_difference_in_changes_between_members_as_percent_of_their_mean_size": 3.9}, "r²SCAN-D4 against ωB97M-V": {"on_each_member's_sign": {"agree": 5, "disagree": 0}, "on_each_pair's_order": {"agree": 10, "disagree": 0}, "mean_difference": -0.596, "mean_absolute_difference_as_percent_of_the_mean_size": 6.0, "mean_absolute_difference_in_changes_between_members_as_percent_of_their_mean_size": 8.8}, "B2GP-PLYP-D3(BJ) against ωB97M-V": {"on_each_member's_sign": {"agree": 5, "disagree": 0}, "on_each_pair's_order": {"agree": 10, "disagree": 0}, "mean_difference": -0.158, "mean_absolute_difference_as_percent_of_the_mean_size": 1.6, "mean_absolute_difference_in_changes_between_members_as_percent_of_their_mean_size": 5.6}, "CCSD(T) against ωB97M-V": {"on_each_member's_sign": {"agree": 3, "disagree": 0}, "on_each_pair's_order": {"agree": 3, "disagree": 0}, "mean_difference": -0.123, "mean_absolute_difference_as_percent_of_the_mean_size": 1.1, "mean_absolute_difference_in_changes_between_members_as_percent_of_their_mean_size": 6.4}}}, {"quantity": "the adiabatic ionisation energy, in eV", "methods_and_checks": ["Single points in PySCF, in a triple-zeta basis with diffuse functions (quadruple zeta for CCSD(T)), on ωB97X-D3(BJ) structures, with a shared spin–orbit shift and, unless the value is vertical, zero-point energy. A member may never have been made. Each ion has the lowest form that any start reached. Other isomers weren't searched for, and may lie lower. The check that follows covers only the members that are marked as within it. On 23 measured adiabatic ionisation energies of transition metals' compounds (small oxides, carbonyls, Cp compounds and three monofluorides), ωB97M-V is off by a mean of 0.22 eV (2.9%), which passes the limit of 5% that was set beforehand, as do its trends."], "members": [{"member": "HfH(iPr)3 (X = iPr, isopropyl)", "note": "HfH(iPr)3⁺ has 1 new Hf–C contact at a bonding distance (2.58 Å) and 2 new Hf–H contacts at a bonding distance (2.21, 2.22 Å). So this value isn't comparable with an intact ion's.", "ωB97M-V": 7.34, "PBE0-D3(BJ)": 7.19, "r²SCAN-D4": 7.06, "B2GP-PLYP-D3(BJ)": 7.33}, {"member": "HfH(vinyl)3 (X = vinyl, vinyl)", "note": "HfH(vinyl)3 has 3 further Hf–C contacts at a bonding distance (2.61 Å) and 3 further Hf–H contacts at a bonding distance (2.36, 2.37 Å). HfH(vinyl)3⁺ has 1 stretched or broken Hf–H bond (2.91 Å) and 1 new C–H contact at a bonding distance (1.10 Å). So this value isn't comparable with an intact ion's.", "ωB97M-V": 6.53, "PBE0-D3(BJ)": 6.36, "r²SCAN-D4": 6.38, "B2GP-PLYP-D3(BJ)": 6.54, "CCSD(T)": 6.65}, {"member": "HfHF3 (X = F)", "ωB97M-V": 11.15, "PBE0-D3(BJ)": 10.93, "r²SCAN-D4": 10.92, "B2GP-PLYP-D3(BJ)": 11.0, "CCSD(T)": 11.09}, {"member": "HfHCl3 (X = Cl)", "ωB97M-V": 10.73, "PBE0-D3(BJ)": 10.47, "r²SCAN-D4": 10.43, "B2GP-PLYP-D3(BJ)": 10.67, "CCSD(T)": 10.74}, {"member": "HfH(NMe2)3 (X = NMe2, dimethylamido)", "ωB97M-V": 7.41, "PBE0-D3(BJ)": 7.12, "r²SCAN-D4": 6.99, "B2GP-PLYP-D3(BJ)": 7.34}], "agreement": {"margin": 0.05, "all methods": {"on_each_member's_sign": {"agree": 5, "disagree": 0}, "on_each_pair's_order": {"agree": 9, "disagree": 1}}, "PBE0-D3(BJ) against ωB97M-V": {"on_each_member's_sign": {"agree": 5, "disagree": 0}, "on_each_pair's_order": {"agree": 9, "disagree": 1}, "mean_difference": -0.218, "mean_absolute_difference_as_percent_of_the_mean_size": 2.5, "mean_absolute_difference_in_changes_between_members_as_percent_of_their_mean_size": 2.9}, "r²SCAN-D4 against ωB97M-V": {"on_each_member's_sign": {"agree": 5, "disagree": 0}, "on_each_pair's_order": {"agree": 9, "disagree": 1}, "mean_difference": -0.276, "mean_absolute_difference_as_percent_of_the_mean_size": 3.2, "mean_absolute_difference_in_changes_between_members_as_percent_of_their_mean_size": 4.8}, "B2GP-PLYP-D3(BJ) against ωB97M-V": {"on_each_member's_sign": {"agree": 5, "disagree": 0}, "on_each_pair's_order": {"agree": 9, "disagree": 0, "too_close_to_tell": 1}, "mean_difference": -0.056, "mean_absolute_difference_as_percent_of_the_mean_size": 0.7, "mean_absolute_difference_in_changes_between_members_as_percent_of_their_mean_size": 3.0}, "CCSD(T) against ωB97M-V": {"on_each_member's_sign": {"agree": 3, "disagree": 0}, "on_each_pair's_order": {"agree": 3, "disagree": 0}, "mean_difference": 0.0233, "mean_absolute_difference_as_percent_of_the_mean_size": 0.7, "mean_absolute_difference_in_changes_between_members_as_percent_of_their_mean_size": 3.9}}}, {"quantity": "the adiabatic electron affinity, in eV", "methods_and_checks": ["Single points in PySCF, in a triple-zeta basis with diffuse functions (quadruple zeta for CCSD(T)), on ωB97X-D3(BJ) structures, with a shared spin–orbit shift and, unless the value is vertical, zero-point energy. A member may never have been made. Each ion has the lowest form that any start reached. Other isomers weren't searched for, and may lie lower. The check that follows covers only the members that are marked as within it. On 36 measured adiabatic electron affinities of transition metals' compounds (mostly oxides and carbonyls, with only two halides), ωB97M-V is off by a mean of 0.20 eV (9.8%), which passes the limit of 12% that was set beforehand, as do its trends."], "members": [{"member": "HfH(iPr)3 (X = iPr, isopropyl)", "note": "In ωB97M-V the anion lies above the neutral and a free electron, so it's at best metastable.", "ωB97M-V": -0.14, "PBE0-D3(BJ)": -0.16, "r²SCAN-D4": -0.11, "B2GP-PLYP-D3(BJ)": -0.22}, {"member": "HfH(vinyl)3 (X = vinyl, vinyl)", "note": "HfH(vinyl)3 has 3 further Hf–C contacts at a bonding distance (2.61 Å) and 3 further Hf–H contacts at a bonding distance (2.36, 2.37 Å). HfH(vinyl)3⁻ has 2 stretched or broken Hf–H bonds (3.27, 3.42 Å). So this value isn't comparable with an intact ion's.", "ωB97M-V": 0.24, "PBE0-D3(BJ)": 0.43, "r²SCAN-D4": 0.51, "B2GP-PLYP-D3(BJ)": 0.27, "CCSD(T)": 0.32}, {"member": "HfHF3 (X = F)", "ωB97M-V": 0.21, "PBE0-D3(BJ)": 0.26, "r²SCAN-D4": 0.28, "B2GP-PLYP-D3(BJ)": 0.21, "CCSD(T)": 0.23}, {"member": "HfHCl3 (X = Cl)", "ωB97M-V": 1.0, "PBE0-D3(BJ)": 0.98, "r²SCAN-D4": 0.99, "B2GP-PLYP-D3(BJ)": 0.9, "CCSD(T)": 0.96}, {"member": "HfH(NMe2)3 (X = NMe2, dimethylamido)", "note": "In ωB97M-V the anion lies above the neutral and a free electron, so it's at best metastable. HfH(NMe2)3⁻ holds its electron so weakly that more diffuse functions might bind it markedly more.", "ωB97M-V": -0.69, "PBE0-D3(BJ)": -0.59, "r²SCAN-D4": -0.52, "B2GP-PLYP-D3(BJ)": -0.7}], "agreement": {"margin": 0.05, "all methods": {"on_each_member's_sign": {"agree": 5, "disagree": 0}, "on_each_pair's_order": {"agree": 9, "disagree": 0, "too_close_to_tell": 1}}, "PBE0-D3(BJ) against ωB97M-V": {"on_each_member's_sign": {"agree": 5, "disagree": 0}, "on_each_pair's_order": {"agree": 9, "disagree": 0, "too_close_to_tell": 1}, "mean_difference": 0.06, "mean_absolute_difference_as_percent_of_the_mean_size": 16.7, "mean_absolute_difference_in_changes_between_members_as_percent_of_their_mean_size": 14.4}, "r²SCAN-D4 against ωB97M-V": {"on_each_member's_sign": {"agree": 5, "disagree": 0}, "on_each_pair's_order": {"agree": 9, "disagree": 0, "too_close_to_tell": 1}, "mean_difference": 0.106, "mean_absolute_difference_as_percent_of_the_mean_size": 24.1, "mean_absolute_difference_in_changes_between_members_as_percent_of_their_mean_size": 18.6}, "B2GP-PLYP-D3(BJ) against ωB97M-V": {"on_each_member's_sign": {"agree": 5, "disagree": 0}, "on_each_pair's_order": {"agree": 9, "disagree": 0, "too_close_to_tell": 1}, "mean_difference": -0.032, "mean_absolute_difference_as_percent_of_the_mean_size": 9.6, "mean_absolute_difference_in_changes_between_members_as_percent_of_their_mean_size": 9.0}, "CCSD(T) against ωB97M-V": {"on_each_member's_sign": {"agree": 3, "disagree": 0}, "on_each_pair's_order": {"agree": 2, "disagree": 0, "too_close_to_tell": 1}, "mean_difference": 0.02, "mean_absolute_difference_as_percent_of_the_mean_size": 9.7, "mean_absolute_difference_in_changes_between_members_as_percent_of_their_mean_size": 15.2}}}, {"quantity": "the peak of the total cross section for ionisation by electrons, in Å²", "methods_and_checks": ["The binary-encounter-Bethe (BEB) model, on PySCF's Hartree–Fock orbitals with its threshold moved to DFT's ionisation energy, or on G₀W₀'s levels from ωB97X-D3(BJ). Both have core potentials beyond Ne. On 1 measured peak cross section of a transition metal's compound, BEB on Hartree–Fock's levels is off by 0.30 Å² (2.0%), but that is too few to judge."], "members": [{"member": "HfH(iPr)3 (X = iPr, isopropyl)", "BEB on Hartree–Fock's levels": 30.4, "BEB on G₀W₀'s levels": 33.7}, {"member": "HfH(vinyl)3 (X = vinyl, vinyl)", "note": "HfH(vinyl)3 has 3 further Hf–C contacts at a bonding distance (2.61 Å) and 3 further Hf–H contacts at a bonding distance (2.36, 2.37 Å).", "BEB on Hartree–Fock's levels": 19.4, "BEB on G₀W₀'s levels": 21.7}, {"member": "HfHF3 (X = F)", "BEB on Hartree–Fock's levels": 6.45, "BEB on G₀W₀'s levels": 7.66}, {"member": "HfHCl3 (X = Cl)", "BEB on Hartree–Fock's levels": 12.9, "BEB on G₀W₀'s levels": 14.4}, {"member": "HfH(NMe2)3 (X = NMe2, dimethylamido)", "BEB on Hartree–Fock's levels": 28.1, "BEB on G₀W₀'s levels": 31.7}], "agreement": {"BEB on G₀W₀'s levels against BEB on Hartree–Fock's levels": {"on_each_member's_sign": {"agree": 5, "disagree": 0}, "on_each_pair's_order": {"agree": 10, "disagree": 0}, "mean_difference": 2.38, "mean_absolute_difference_as_percent_of_the_mean_size": 12.2, "mean_absolute_difference_in_changes_between_members_as_percent_of_their_mean_size": 10.4}}}, {"quantity": "the mean static electronic polarisability, in Å³", "methods_and_checks": ["ωB97M-V without its VV10 term, in PySCF, with all electrons in x2c-TZVPPall and diffuse functions. The polarisability is the electronic part alone, from the dipole in small static fields. The check that follows covers only the members that are marked as within it. On 16 measured polarisabilities (of hydrides, halides, three metallocenes and OsO4), ωB97M-V is off by a mean of 0.31 Å³ (3.6%), which passes the limit of 6% that was set beforehand, as do its trends."], "members": [{"member": "HfH(iPr)3 (X = iPr, isopropyl)", "ωB97M-V": 23.7}, {"member": "HfH(vinyl)3 (X = vinyl, vinyl)", "note": "HfH(vinyl)3 has 3 further Hf–C contacts at a bonding distance (2.61 Å) and 3 further Hf–H contacts at a bonding distance (2.36, 2.37 Å).", "ωB97M-V": 17.2}, {"member": "HfHF3 (X = F)", "ωB97M-V": 5.67}, {"member": "HfHCl3 (X = Cl)", "ωB97M-V": 12.2}, {"member": "HfH(NMe2)3 (X = NMe2, dimethylamido)", "ωB97M-V": 22.4}]}]}